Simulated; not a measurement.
{"formula": "Mg5GaSn", "space_group": "P4/mmm", "property": "optical response and colour of a metal", "method": {"name": "r²SCAN", "program": "dft", "known_error": "In our tests on 21 metals, its reflectance near 633 nm missed the measured one by 4 percentage points in the median, but by 19 to 28 in copper, TiN and AuAl₂, and in an earlier test by 38 in VN."}, "notes": ["The spectrum is that of independent particles, without local fields or spin–orbit coupling. The free electrons' damping isn't calculated, but taken as 0.1 eV. The transitions between bands are smeared by 0.1 eV, and their lifetimes, which would smooth peaks and dips, are left out.", "A reflectance is a flat surface's at normal incidence, and the colour is that of its mirror reflection in daylight. They and ε are means over polarisations. The film is free-standing and has that mean ε, and the sunlight is AM1.5G. The sphere is far smaller than the wavelength, and a value for a range is a mean over photon energy.", "The lowest plasmon is taken as the first energy at which ε₁ rises through zero with an ε₂ under 2, or under 5 if that zero is sharp. The strongest peak of energy loss can lie far higher. Over 8 eV ε₁ often grazes zero, so the plasmon can be many eV wide, and another zero could have counted. Its energy hasn't been tested against measurement."], "values": {"unscreened_plasma_energy_of_free_electrons_eV": 4.73, "least_unscreened_plasma_energy_over_polarisations_eV": 4.6, "polarisation_of_plasmon_and_onset": "none, as they are those of the mean ε", "lowest_plasmon_eV": 12.19, "interband_onset_eV": null, "reflectance_percent": {"450 nm": 76, "550 nm": 69, "633 nm": 67, "650 nm": 66}, "permittivity_at_633_nm": {"ε1": 3.1, "ε2": 50}, "interband_ε2": {"0.5 eV": 17, "0.75 eV": 17, "1 eV": 29, "1.25 eV": 26, "1.5 eV": 32, "2 eV": 49, "3 eV": 15, "5 eV": 2.1}, "colour_CIELAB": {"L*": 87, "a*": 1, "b*": -5, "C*": 5}, "sunlight_absorbed_by_an_opaque_piece_percent": 36, "daylight_through_a_10_nm_film_percent": 8, "width_of_hyperbolic_range_eV": 0.0, "absorption_of_a_small_sphere_in_water_um2_per_um3": {"400 to 700 nm": 6.7, "700 to 1350 nm": 3.3}, "mean_interband_ε2_from_800_to_2500_nm": 24}, "structure": {"cell": {"a": 4.644, "c": 7.151}, "sites": [["Mg", "1a", 0, 0, 0], ["Mg", "4i", 0, 0.5, 0.2882], ["Ga", "1b", 0, 0, 0.5], ["Sn", "1c", 0.5, 0.5, 0]], "relaxed_in": "r²SCAN", "starting_structure": "a calculated one from the Alexandria database"}, "ground_state": {"method": "r²SCAN", "program": "dft", "energy_above_hull_meV_per_atom": 47, "magnetic_order": "none"}, "notes_on_the_results": {"notes": ["The free electrons' plasma energy is 4.73 eV (4.8 across c and 4.6 along c). The mean ε₁ first rises through zero at 0.78 eV, but with an ε₂ of 22 that is too damped to count as a plasmon. The lowest zero that is sharp, or has little loss, is the plasmon at 12.19 eV.", "Up to 8 eV, the mean ε₂ of the transitions between bands has a local peak of 49 at 2.0 eV. It is already over 1 at 0.3 eV, the lowest energy that is looked at, so no onset is given. A clear window, in which it stays under 1 just above the plasmon, is looked for only where the plasmon lies under 5 eV.", "At 633 nm, by axis, ε is 13 + 50i across c and −16 + 49i along c. Depending on the polarisation, it reflects 64% across c and 72% along c, a contrast of 8 points.", "Between 0.5 and 5 eV, a small sphere of it in water absorbs with its most prominent peak at 0.77 eV, where its cross-section for each volume is 4.0 μm² per μm³ and ε is −2.5 + 17i for the polarisation that absorbs most. By 5 eV that cross-section has risen further, to 89. The sphere's plasmon needs ε₁ near −3.5 and a small ε₂.", "From 1.74 eV to 2.11 eV, ε₁ is negative for one polarisation and positive for another. But to count as hyperbolic it has to be larger in size than ε₂ in both, and no such range is 0.05 eV wide. Within that stretch it comes nearest at 1.94 eV, where ε is 14 + 49i across c and −14 + 51i along c."]}, "run_times": {"this_property": ["r²SCAN single point with independent-particle optics (7 atoms, 384 k-points, 192-point k-mesh for the optics, 86 bands, k·p interpolation between the k-points): 47 s on 4 vCPUs (AMD EPYC)."]}}